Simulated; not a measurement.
{"material": "amorphous SiO₂/largely crystalline HfO₂ with an oxide layer of 50% Ga and 50% Po", "family": "dipole layers between amorphous silica and largely crystalline hafnia", "design": {"dopant": "Ga", "codopant": "Po", "share": 50}, "added_cations_1e14_per_cm2": {"Ga": 3.63, "Po": 3.63}, "method": "Learned potentials made this structure. NEP89 quenched the two films, and PET-MAD relaxed them, and then, with every mass set to 25 u, melted the middle of the stack at 5000 K, held it at 3200 K for 4.5 ps, cooled it to 1400 K in 9 ps and then to 100 K, and relaxed it. r²SCAN at 500 eV (PAW, Γ point, dipole correction) then relaxed it for up to 12 steps, towards 0.12 eV/Å. Atoms tagged 0 stayed where the potentials put them, and those tagged 2 moved as one body. The undoped stacks' and crystalline oxides' values were calculated beforehand in the DFT code, with the same PAW files. A threshold shift is the vacuum step of a blank, which is the same stack with a layer of HfO₂, less this stack's.", "check_against_measurements": "This method missed its check: for six elements, differences between mean shifts were 0.32 V off, where 0.25 was allowed and predicting no change gives 0.44. That supports a large change's direction, and not its size. The other quantities are unchecked. No measured shift was compared for Ga. No measured shift was compared for Po.", "limits": "There is no silicon channel, gate metal or fixed charge, and the layer was put at the interface by hand. The potentials have no explicit long-range electrostatics. PET-MAD's energies favour large dipoles more than r²SCAN's do, so it probably exaggerates differences between layers. The slab's free faces can set its gap. The melt's height is fixed by an assumed volume for each oxide, which the added thickness mostly repeats.", "note": "This is one small glass. Its step scatters from glass to glass by 0.6 to 1.2 V, depending on the layer, so only the mean of many is a prediction. A state's shares are as the DFT code divides it among the atoms, and another division would give other shares.", "zero_of_the_shifts": "The blank only adds HfO₂ to HfO₂, which should shift nothing, yet its vacuum step lies 0.26 ± 0.05 V from that of the stack with no layer, for an unknown cause. So the zero of these shifts is unsure by about that much, and those from the blank were mostly more negative than the measured ones.", "threshold_shift_of_all_cells_V": {"mean": -0.516, "standard_error": 0.066, "cells": 127, "mean_from_the_stack_with_no_layer": -0.252}, "r2SCAN": {"vacuum_step_hafnia_less_silica_eV": -1.724, "slab_gap_eV": 4.108, "highest_filled_state_shares": {"O": 0.87, "Si": 0.0, "Hf": 0.05, "Po": 0.07, "Ga": 0.0}, "lowest_empty_state_shares": {"O": 0.48, "Si": 0.0, "Hf": 0.17, "Po": 0.34, "Ga": 0.0}, "threshold_shift_V": 0.669, "largest_force_left_eV_per_angstrom": 0.062, "dopants": {"Ga": {"effective_coordination_number": 4.22, "oxygen_bond_angstrom": 1.85, "share_of_its_oxygens_on_Si": 0.29, "share_of_its_oxygens_on_Hf": 0.53}, "Po": {"effective_coordination_number": 3.86, "oxygen_bond_angstrom": 2.076, "share_of_its_oxygens_on_Si": 0.41, "share_of_its_oxygens_on_Hf": 0.59}}, "Si_O_Si_bridges": 41, "oxygens_on_one_Si": 14, "O_O_bonds": 0}, "structure_from_the_learned_potentials": {"cell_angstrom": [10.5, 10.5, 29.0], "elements": "O Si O O O Si Si Si Si O O Si O O Si O O Si O O O Si O O O O O Si Si Si O O O O O Si O Si O Si O O O Si Si O O O Si Si O O Si O Si O O O O O O Si O O Si O O O O O O Si Hf O O Hf O Hf O Hf O O Hf O Hf O O O O O Hf Hf Hf O O Hf O O O Hf O Hf O Hf O O O O Hf Hf Hf Hf O Hf O O O Hf O O O O O Hf O Hf O O O O Hf O O O O Hf O O O O O Hf O O O O Po Ga O Po Po O O O O O O O O Ga O Po Ga O Ga O", "tags": "0001011010000111101011011110001101000101110000011001111010000110010101112222112111222211111122212211222211112211122221122121221111122111212222111111111111111111111111", "positions_angstrom": [[9.705, 2.914, 5.141], [5.353, 4.503, 6.552], [2.316, 9.972, 5.666], [6.416, 3.268, 10.288], [0.91, 6.389, 7.482], [8.528, 7.289, 14.271], [5.633, 8.819, 10.713], [0.956, 6.766, 5.883], [2.879, 7.478, 11.321], [6.154, 0.969, 7.748], [7.594, 1.298, 5.58], [10.492, 2.656, 8.292], [0.578, 3.699, 7.196], [7.015, 8.383, 10.002], [3.506, 2.105, 10.955], [1.892, 7.19, 10.042], [1.935, 10.056, 9.999], [9.18, 1.547, 5.918], [5.368, 10.203, 9.956], [6.654, 5.392, 6.173], [4.399, 2.93, 12.066], [1.966, 10.214, 11.591], [1.204, 1.643, 8.67], [0.518, 0.301, 12.128], [8.199, 4.606, 12.277], [9.439, 7.114, 12.973], [5.924, 9.182, 12.247], [7.882, 5.614, 7.178], [3.874, 9.891, 6.203], [2.011, 6.292, 8.668], [7.476, 8.544, 14.173], [6.44, 5.984, 9.966], [5.508, 2.968, 6.035], [0.568, 4.937, 11.638], [10.183, 0.298, 5.568], [0.75, 9.684, 6.132], [4.953, 0.424, 5.5], [7.668, 7.01, 9.495], [9.308, 1.839, 7.516], [1.096, 4.068, 10.421], [9.858, 0.098, 9.849], [2.074, 2.877, 10.956], [0.666, 5.363, 5.06], [6.073, 1.426, 6.182], [3.725, 6.947, 6.365], [9.153, 5.271, 6.334], [5.13, 4.514, 8.173], [2.01, 4.796, 9.28], [10.341, 1.612, 16.351], [10.303, 4.247, 5.875], [4.221, 5.457, 5.908], [10.257, 3.461, 9.664], [0.788, 0.122, 9.045], [8.54, 9.842, 12.123], [6.338, 4.524, 9.286], [3.804, 10.355, 7.767], [8.881, 1.89, 11.582], [2.442, 7.147, 5.429], [4.506, 8.368, 6.128], [0.769, 9.697, 7.765], [0.193, 8.203, 5.666], [7.196, 9.697, 13.072], [4.318, 7.904, 10.672], [7.91, 7.113, 7.829], [4.909, 0.551, 8.717], [2.256, 8.758, 12.193], [7.689, 4.542, 8.4], [4.139, 1.807, 9.505], [3.37, 6.848, 7.961], [3.155, 0.769, 11.878], [9.066, 6.619, 10.139], [9.51, 0.414, 11.403], [0.983, 6.477, 23.502], [0.974, 2.475, 21.934], [0.982, 5.0, 22.118], [4.481, 1.223, 23.514], [2.695, 8.812, 20.174], [0.619, 7.115, 16.441], [2.732, 5.327, 23.934], [9.636, 10.088, 18.522], [7.969, 8.814, 18.267], [5.096, 8.653, 17.96], [6.23, 3.886, 22.408], [6.233, 0.075, 23.94], [0.979, 1.22, 23.514], [7.979, 10.254, 22.12], [9.684, 0.917, 20.069], [4.411, 7.336, 14.972], [6.355, 3.635, 20.306], [9.558, 5.665, 16.75], [4.583, 2.408, 19.854], [6.408, 10.229, 18.295], [7.981, 6.476, 23.505], [4.477, 7.724, 21.926], [0.981, 10.255, 22.112], [9.961, 4.704, 18.457], [2.729, 2.517, 23.888], [7.976, 2.477, 21.928], [0.53, 8.569, 18.085], [7.958, 4.447, 16.027], [6.233, 7.766, 23.882], [7.98, 1.225, 23.512], [4.482, 10.251, 22.125], [2.731, 3.885, 22.412], [9.662, 3.581, 20.194], [9.497, 6.309, 19.626], [4.026, 4.569, 14.53], [0.811, 1.364, 15.06], [6.23, 9.138, 22.41], [9.73, 9.141, 22.398], [5.274, 7.136, 16.618], [2.844, 4.947, 18.723], [7.935, 3.89, 18.242], [4.481, 6.471, 23.509], [2.724, 7.769, 23.879], [9.723, 2.521, 23.89], [7.976, 7.726, 21.919], [1.011, 7.579, 19.777], [2.828, 3.602, 20.324], [9.732, 5.332, 23.932], [4.48, 5.0, 22.119], [5.973, 0.407, 16.572], [9.731, 7.772, 23.869], [4.397, 7.717, 19.727], [4.477, 2.473, 21.929], [2.729, 9.137, 22.404], [4.6, 3.865, 18.414], [1.259, 3.621, 18.285], [9.739, 8.809, 20.274], [6.126, 1.145, 19.719], [7.915, 7.564, 19.865], [9.732, 0.077, 23.93], [6.231, 5.325, 23.933], [9.541, 7.931, 15.416], [0.534, 1.065, 17.767], [8.076, 2.263, 19.769], [2.726, 0.075, 23.933], [7.029, 3.047, 14.997], [7.98, 5.004, 22.117], [0.983, 7.726, 21.916], [6.228, 2.518, 23.883], [9.729, 3.888, 22.413], [6.176, 8.885, 20.29], [2.823, 6.308, 20.154], [3.196, 1.187, 19.148], [6.241, 6.411, 19.562], [0.096, 9.822, 14.615], [3.194, 6.23, 14.192], [1.149, 6.094, 18.244], [7.196, 2.943, 12.198], [1.295, 1.943, 19.606], [4.306, 1.682, 14.781], [1.737, 6.096, 15.279], [3.926, 6.472, 17.882], [3.038, 6.306, 12.387], [1.492, 8.86, 15.594], [6.422, 5.501, 16.943], [7.788, 5.961, 14.746], [9.458, 0.162, 16.195], [6.269, 4.754, 18.711], [6.929, 0.649, 13.691], [3.159, 2.941, 13.834], [6.105, 1.463, 15.141], [9.624, 3.032, 16.472], [9.496, 5.828, 11.704], [8.101, 0.937, 18.212]]}, "structure_after_r2SCAN": {"cell_angstrom": [10.5, 10.5, 29.0], "elements": "O Si O O O Si Si Si Si O O Si O O Si O O Si O O O Si O O O O O Si Si Si O O O O O Si O Si O Si O O O Si Si O O O Si Si O O Si O Si O O O O O O Si O O Si O O O O O O Si Hf O O Hf O Hf O Hf O O Hf O Hf O O O O O Hf Hf Hf O O Hf O O O Hf O Hf O Hf O O O O Hf Hf Hf Hf O Hf O O O Hf O O O O O Hf O Hf O O O O Hf O O O O Hf O O O O O Hf O O O O Po Ga O Po Po O O O O O O O O Ga O Po Ga O Ga O", "tags": "0001011010000111101011011110001101000101110000011001111010000110010101112222112111222211111122212211222211112211122221122121221111122111212222111111111111111111111111", "positions_angstrom": [[9.705, 2.914, 5.141], [5.353, 4.503, 6.552], [2.316, 9.972, 5.666], [6.459, 3.314, 10.328], [0.91, 6.389, 7.482], [8.833, 7.301, 14.323], [5.711, 8.876, 10.77], [0.956, 6.766, 5.883], [2.95, 7.484, 11.361], [6.154, 0.969, 7.748], [7.594, 1.298, 5.58], [10.492, 2.656, 8.292], [0.578, 3.699, 7.196], [7.056, 8.412, 10.015], [3.546, 2.109, 10.962], [1.974, 7.163, 10.079], [1.965, 10.053, 9.986], [9.18, 1.547, 5.918], [5.394, 10.239, 9.986], [6.654, 5.392, 6.173], [4.482, 2.897, 12.069], [2.019, 10.217, 11.572], [1.204, 1.643, 8.67], [0.598, 0.336, 12.137], [8.246, 4.664, 12.292], [9.649, 7.14, 12.968], [6.085, 9.222, 12.302], [7.882, 5.614, 7.178], [3.874, 9.891, 6.203], [2.011, 6.292, 8.668], [7.698, 8.494, 14.243], [6.444, 6.009, 9.95], [5.508, 2.968, 6.035], [0.618, 4.938, 11.632], [10.183, 0.298, 5.568], [0.75, 9.684, 6.132], [4.953, 0.424, 5.5], [7.68, 7.029, 9.492], [9.308, 1.839, 7.516], [1.128, 4.057, 10.417], [9.891, 0.105, 9.878], [2.125, 2.89, 10.971], [0.666, 5.363, 5.06], [6.073, 1.426, 6.182], [3.725, 6.947, 6.365], [9.153, 5.271, 6.334], [5.13, 4.514, 8.173], [2.011, 4.788, 9.258], [10.777, 1.595, 16.426], [10.303, 4.247, 5.875], [4.221, 5.457, 5.908], [10.276, 3.445, 9.678], [0.803, 0.12, 9.044], [8.677, 9.835, 12.193], [6.341, 4.539, 9.286], [3.804, 10.355, 7.767], [8.927, 1.894, 11.628], [2.442, 7.147, 5.429], [4.506, 8.368, 6.128], [0.769, 9.697, 7.765], [0.193, 8.203, 5.666], [7.362, 9.676, 13.169], [4.39, 7.965, 10.759], [7.91, 7.113, 7.829], [4.909, 0.551, 8.717], [2.282, 8.768, 12.202], [7.689, 4.542, 8.4], [4.155, 1.816, 9.5], [3.37, 6.848, 7.961], [3.208, 0.763, 11.878], [9.076, 6.634, 10.143], [9.584, 0.432, 11.437], [1.522, 6.458, 23.614], [1.513, 2.456, 22.046], [1.522, 4.981, 22.23], [5.02, 1.204, 23.626], [3.241, 8.809, 20.264], [0.999, 7.152, 16.523], [3.271, 5.308, 24.046], [10.151, 10.103, 18.639], [8.5, 8.836, 18.386], [5.677, 8.617, 18.026], [6.769, 3.867, 22.52], [6.772, 0.056, 24.052], [1.518, 1.201, 23.626], [8.518, 10.235, 22.232], [10.226, 0.924, 20.194], [4.768, 7.235, 15.09], [6.878, 3.622, 20.416], [9.992, 5.692, 16.866], [5.05, 2.37, 19.966], [6.908, 10.251, 18.412], [8.52, 6.457, 23.617], [5.016, 7.705, 22.038], [1.52, 10.236, 22.224], [10.46, 4.755, 18.568], [3.268, 2.498, 24.0], [8.515, 2.457, 22.04], [1.021, 8.601, 18.171], [8.401, 4.415, 16.124], [6.772, 7.747, 23.994], [8.519, 1.206, 23.624], [5.021, 10.232, 22.237], [3.27, 3.866, 22.524], [10.216, 3.552, 20.284], [9.997, 6.313, 19.752], [4.31, 4.536, 14.461], [1.227, 1.325, 15.116], [6.769, 9.119, 22.522], [10.269, 9.122, 22.51], [5.751, 7.095, 16.678], [3.333, 4.957, 18.835], [8.452, 3.891, 18.359], [5.02, 6.452, 23.621], [3.263, 7.75, 23.991], [10.262, 2.502, 24.002], [8.515, 7.707, 22.031], [1.564, 7.62, 19.872], [3.321, 3.615, 20.44], [10.271, 5.312, 24.044], [5.019, 4.981, 22.231], [6.325, 0.605, 16.816], [10.27, 7.752, 23.981], [4.945, 7.704, 19.817], [5.016, 2.453, 22.041], [3.268, 9.118, 22.516], [5.089, 3.852, 18.543], [1.743, 3.674, 18.387], [10.28, 8.815, 20.385], [6.624, 1.131, 19.863], [8.432, 7.579, 19.978], [10.271, 0.058, 24.042], [6.77, 5.306, 24.045], [9.9, 7.947, 15.419], [0.969, 1.135, 17.861], [8.573, 2.271, 19.889], [3.265, 0.055, 24.045], [7.386, 3.065, 15.114], [8.519, 4.984, 22.229], [1.522, 7.706, 22.028], [6.767, 2.498, 23.995], [10.268, 3.869, 22.525], [6.7, 8.88, 20.393], [3.336, 6.311, 20.265], [3.624, 1.174, 19.378], [6.775, 6.395, 19.696], [0.443, 9.825, 14.682], [3.51, 6.22, 14.241], [1.648, 6.152, 18.332], [7.286, 3.001, 12.197], [1.724, 2.015, 19.753], [4.615, 1.714, 14.836], [2.089, 6.093, 15.383], [4.457, 6.467, 18.008], [3.157, 6.346, 12.461], [1.852, 8.881, 15.62], [6.875, 5.458, 17.072], [8.174, 5.953, 14.871], [9.881, 0.144, 16.296], [6.765, 4.738, 18.838], [7.131, 0.602, 13.85], [3.412, 2.896, 13.891], [6.404, 1.519, 15.279], [10.062, 3.022, 16.473], [9.561, 5.854, 11.694], [8.599, 0.952, 18.35]]}, "run_times": ["melt and quench of 2 cells with the learned potential PET-MAD, 64 runs (166 atoms): 2,006 to 6,921 s each on 4 vCPUs (AMD EPYC, Intel Xeon).", "r²SCAN relaxation, 128 runs (166 atoms): 451 to 1,874 s each on 16 vCPUs (AMD EPYC, Intel Xeon).", "HSE06 single point, 4 runs (166 atoms): 658 to 1,834 s each on 16 vCPUs (AMD EPYC, Intel Xeon)."]}